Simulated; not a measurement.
{"formula": "MnInCrSe3", "space_group": "Cmcm", "property": "magnetic ground state among collinear orders", "method": {"name": "r²SCAN", "program": "dft", "known_error": "On metals of V to Ni other than oxides and halides in our tests, it told rightly whether a magnet has a net moment or is an antiferromagnet in 82 of 96, made strong magnets' net moments 14% too large on average, and gave moments to 13 of 22 that have no magnetic order. Its competing phases and elements may have used any of our builds. Put on one zero, their energies agreed within 0.13 meV per atom in nine of ten, but about one magnetic run in fifty ended in another state."}, "notes": ["The moments are spins alone, and a site's is that within a sphere whose radius is about 0.4 of its atom's shortest bond.", "A label such as Se1 counts that element's sites, in the structure's order.", "The polarisation is averaged over about 0.1 eV.", "Moments that are too large can reverse the polarisation's sign, as they do in iron.", "In our tests r²SCAN made most magnetic metals' net moments too large, a few by over half. A weak moment can be several times too large, and even a large one may not be real.", "Without a U, r²SCAN can turn an insulating sulfide or selenide with moments into a metal, as r²SCAN did GaV₄S₈ in our tests, though most such metals had no gap in HSE06 either."], "caution": "Some of these results are doubtful; see the notes after them.", "structure": {"cell": {"a": 3.807, "b": 13.265, "c": 10.376}, "sites": [["Mn", "4c", 0, 0.4179, 0.25], ["In", "4c", 0, 0.7264, 0.25], ["Cr", "4a", 0, 0, 0], ["Se", "4c", 0, 0.0472, 0.25], ["Se", "8f", 0, 0.37, 0.0221]], "relaxed_in": "r²SCAN", "starting_structure": "a calculated one from the Open Quantum Materials Database"}, "values": {"magnetic_order": "ferrimagnetic", "kind_of_order_is_decided_in_this_method": true, "net_moment_μB_per_formula_unit": 1.46, "magnetisation_T": 0.13, "site_moments_μB": {"Mn": 3.99, "In": 0.03, "Cr": -3.07, "Se1": 0.11, "Se2": 0.08}, "spin_polarisation_at_fermi_level_percent": 22, "list_of_orders": [{"order": "the ground state's order (spins opposed in all of the Cr–Mn pairs at 3.40 Å, none of the Mn–Mn pairs at 3.81 Å, none of the Cr–Cr pairs at 5.19 Å and all of the Cr–Mn pairs at 6.12 Å)", "energy_meV_per_magnetic_atom": -92}, {"order": "spins opposed in all of the Cr–Mn pairs at 3.40 Å, none of the Mn–Mn pairs at 3.81 Å, none of the Cr–Cr pairs at 5.19 Å and none of the Cr–Mn pairs at 6.12 Å", "energy_meV_per_magnetic_atom": -78}, {"order": "spins opposed in half of the Cr–Mn pairs at 3.40 Å, all of the Mn–Mn pairs at 3.81 Å, all of the Cr–Cr pairs at 5.19 Å and half of the Cr–Mn pairs at 6.12 Å", "energy_meV_per_magnetic_atom": -37}, {"order": "parallel spins", "energy_meV_per_magnetic_atom": 0}]}, "ground_state": {"method": "r²SCAN", "program": "dft", "energy_above_hull_meV_per_atom": 105}, "notes_on_the_results": {"notes": ["By their coarse meshes of k-points, the list's energies can be several meV off.", "The crystal's relaxation moved far from the starting structure.", "Spins are opposed in all of the Cr–Mn pairs at 3.40 Å and in none of the Cr–Cr pairs at 3.81 Å. The pairs that Se bridges at over 140° are Cr–Se–Cr at 5.19 Å (153°), all parallel.", "This is the lowest state found from 18 collinear starts. The list's distances and energies, per Mn or Cr atom, are from rougher runs with fewer k-points, on one structure close to the final one. With the two compared states relaxed and with the full k-points, this state lies 61 meV per Mn or Cr atom below parallel spins. The list leaves out further states, from −30 up."]}}